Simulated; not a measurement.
{"formula": "TaMnFeCo", "space_group": "F-43m", "property": "plasma frequency and Fermi velocity", "method": {"name": "r²SCAN", "program": "The DFT code and BoltzTraP2 26.3.1", "known_error": "In our tests on 28 metals, its plasma frequencies missed the measured ones by 13% in the median and were mostly too high, most of all in the magnets Fe and FeSn, at 1.7 and 2.6 times the measured."}, "notes": ["BoltzTraP2 interpolated the bands from 145 irreducible k-points. The sums over the Fermi surface are at 300 K, without spin–orbit coupling. The plasma frequency is Drude's, unscreened. All electrons are taken to have one mean free path λ, which isn't calculated. Correlations that make electrons heavier are left out.", "These are the figures of the magnetic order that is given, and can change much with that order.", "The remaining notes are on the crystal's structure and ground state.", "r²SCAN puts the magnetic metals Cr, Fe and Co too low in energy beside many of their compounds, so one that has been made can seem unstable, most of all where that element is among its competing phases.", "r²SCAN can give a metal moments that are too large, or that the real one lacks, and can choose the wrong order."], "structure": {"cell": {"a": 5.915}, "sites": [["Ta", "4a", 0, 0, 0], ["Mn", "4b", 0.5, 0.5, 0.5], ["Fe", "4c", 0.25, 0.25, 0.25], ["Co", "4d", 0.75, 0.75, 0.75]], "relaxed_in": "r²SCAN", "starting_structure": "a calculated one from the Alexandria database"}, "values": {"plasma_frequency_eV": 3.56, "rms_fermi_velocity_1e5_m_per_s": 3.81, "resistivity_times_mean_free_path_1e-16_ohm_m2": 16.5, "spin_polarisation_of_current_percent": 80}, "ground_state": {"method": "r²SCAN", "program": "dft", "energy_above_hull_meV_per_atom": 72, "magnetic_order": "ferromagnetic"}, "notes_on_the_results": {"notes": ["The mean plasma frequency is 3.37 eV for the majority spin and 1.14 eV for the minority spin, which add in squares. In these sums the two spins have 0.39 and 0.04 states per eV and atom, with root-mean-square velocities of 3.80 and 3.94 × 10⁵ m/s. With one relaxation time, the current's spin polarisation is 80%, in favour of the majority spin."]}, "run_times": {"this_property": ["r²SCAN single point with band energies, 3 runs (4 atoms, 16×16×16 k-mesh, spin-polarised): from 21 s (bands at 56 k-points) to 37 s (bands at 145 k-points) on 4 vCPUs (Intel Xeon), summing to 94 s.", "BoltzTraP2, band interpolation and Boltzmann transport, 2 runs (4 atoms, 7 bands): 7 s (56 irreducible k-points) and 9 s (145 irreducible k-points) on 4 vCPUs (AMD EPYC).", "Together these used 7.3 vCPU-minutes."]}}